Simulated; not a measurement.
{"material": "amorphous As₄₅S₃₄Se₂₁", "nominal_atomic_percent": {"As": 45.0, "S": 34.0, "Se": 21.0}, "how_its_cells_were_made": "A learned potential (a NEP) cooled 6 melts of about 100 atoms (starting temperature 1200 K) at 0.7 K/ps, under 0.3 GPa, and another, PET-MAD, annealed them. VASP, in r²SCAN+rVV10 without spin, then relaxed each glass's atoms and volume at 0 K. The melts were cooled under a load, which was chosen to bring six trial glasses near their measured densities. So fast a quench leaves more disorder than a real glass has, and the composition may really crystallise or unmix.", "cell": "Number 6 of 6. One cell's values scatter about the glass's.", "atoms_in_the_cell": {"As": 46, "S": 35, "Se": 21}, "structure": {"method": "A learned potential's quench, last relaxed in r²SCAN+rVV10 by our DFT code.", "cubic_cell_side_angstrom": 14.218, "positions_angstrom": {"As": [[7.47, 7.32, 10.72], [0.16, 4.13, 10.67], [0.04, 1.47, 6.5], [2.78, 12.81, 9.98], [12.3, 8.78, 6.42], [6.22, 8.29, 3.97], [5.92, 2.14, 7.47], [7.77, 2.94, 0.12], [4.88, 5.47, 7.0], [7.4, 10.03, 8.76], [6.11, 9.61, 1.1], [4.4, 13.38, 8.14], [4.39, 8.06, 9.13], [8.5, 3.78, 11.01], [11.77, 1.79, 3.72], [2.82, 4.49, 4.62], [4.87, 13.66, 13.33], [10.35, 10.39, 4.1], [2.77, 12.68, 3.0], [6.18, 12.18, 3.93], [5.23, 4.04, 3.74], [1.45, 9.51, 10.37], [10.77, 5.94, 9.15], [1.99, 3.44, 12.26], [2.93, 6.55, 2.29], [11.45, 5.0, 2.48], [10.66, 3.67, 5.04], [8.99, 10.16, 10.76], [2.53, 10.6, 13.66], [11.18, 12.35, 12.49], [1.61, 1.11, 0.8], [10.06, 10.67, 0.66], [5.31, 0.49, 1.28], [11.34, 0.68, 9.49], [13.89, 13.63, 10.92], [13.3, 5.5, 14.12], [0.33, 12.36, 2.55], [8.3, 13.19, 4.89], [12.04, 2.05, 7.51], [6.47, 13.28, 9.62], [2.01, 13.29, 6.08], [8.98, 2.09, 6.02], [1.46, 7.26, 12.72], [9.31, 7.55, 6.19], [0.24, 6.91, 8.38], [5.68, 3.1, 12.91]], "S": [[9.28, 5.66, 7.46], [10.36, 8.93, 7.67], [1.97, 4.49, 2.54], [2.54, 5.34, 13.41], [4.57, 9.29, 2.75], [2.94, 6.74, 4.58], [6.43, 4.94, 5.46], [7.6, 12.12, 8.02], [0.47, 2.48, 13.6], [10.64, 0.58, 6.5], [12.69, 1.32, 11.23], [12.53, 12.99, 9.2], [10.4, 3.74, 9.71], [11.53, 9.94, 2.2], [5.28, 10.11, 9.59], [12.89, 5.33, 11.86], [1.44, 0.41, 9.81], [5.39, 1.11, 11.91], [1.59, 5.67, 9.73], [9.96, 12.55, 3.48], [8.21, 1.1, 4.12], [12.7, 5.54, 7.94], [3.22, 8.43, 13.54], [11.23, 7.38, 4.96], [9.41, 4.74, 3.44], [12.26, 10.72, 5.31], [2.93, 0.29, 4.38], [7.65, 9.04, 12.19], [14.14, 7.58, 0.12], [0.72, 10.53, 12.24], [3.98, 1.36, 8.3], [5.84, 7.48, 7.49], [10.7, 12.86, 0.41], [13.98, 13.58, 5.75], [7.7, 8.44, 2.21]], "Se": [[11.02, 6.15, 0.41], [5.76, 4.14, 8.82], [11.68, 2.77, 1.57], [2.38, 11.21, 4.89], [4.47, 2.66, 0.7], [5.28, 5.82, 2.15], [6.85, 10.27, 5.24], [13.82, 14.0, 0.96], [11.52, 10.02, 13.04], [2.45, 13.71, 13.43], [8.63, 5.87, 12.21], [5.18, 6.71, 10.98], [7.64, 0.63, 0.67], [9.55, 2.53, 12.76], [13.49, 8.58, 9.88], [8.8, 12.31, 11.74], [7.53, 1.08, 8.99], [6.88, 11.85, 1.65], [13.92, 2.69, 4.48], [1.35, 11.3, 8.73], [1.14, 10.34, 1.42]]}}, "density": {"method": "The volume that VASP's r²SCAN+rVV10 gave after the learned potential's quench.", "known_error": "It was about 4% under the measured density in 32 chalcogenide glasses and films.", "g_per_cm3": 3.6}, "thermal_conductivity": {"method": "Calculated by the harmonic theory of Allen and Feldman, in r²SCAN+rVV10 without spin, by our plane-wave PAW DFT code. That relaxed the cell's atoms again at its volume, to 0.003 eV/Å, and found its force constants by perturbation theory, at 300 eV and Γ. They were interpolated to 4×4×4 wavevectors, with the long-ranged forces of the Born charges. A mode's diffusivity sums its couplings to the others by the heat flux, and we gave that sum's delta function a Gaussian's standard deviation of 0.5 meV, which is four spacings of the lower half of the modes. The modes have Bose–Einstein statistics, and the structure is frozen at every temperature. Anharmonicity, the long free paths of sound waves, any electrons' heat and a film's interfaces are left out.", "known_error": "It usually reads low, and it failed its check on changes. For about 35 chalcogenide glasses and films at room temperature, it gave a median of about 0.75 of the measured value, and 0.6 to 1.15 for eight in ten. Most bulk selenides read about 0.7, as did Ge₂Sb₂Te₅, the best-measured film, while one laboratory's films and two Te-rich glasses mostly read high. It followed the changes among bulk Ge–Ga–Se glasses, but among like tellurides it did worse than assuming none. Other temperatures are unchecked, and many such glasses soften or crystallise below 600 K.", "at_300_k_w_per_m_k": 0.139, "along_x_y_and_z_at_300_k_w_per_m_k": [0.107, 0.166, 0.144], "by_temperature_w_per_m_k": {"100 K": 0.122, "150 K": 0.131, "200 K": 0.135, "250 K": 0.138, "300 K": 0.139, "400 K": 0.141, "500 K": 0.141, "600 K": 0.142}}, "dielectric_response": {"method": "Perturbation theory in r²SCAN+rVV10 by our DFT code, on one shifted k-point, with the ions' part from the harmonic modes at Γ. One soft mode can dominate that part in a cell.", "known_error": "These weren't checked against measurements, and defect levels in a quenched cell's gap can inflate them. In 99 chalcogenide cells the electronic constant was a median 6% above that of a method in VASP, and the static one 9%.", "electronic_dielectric_constant": 6.74, "static_dielectric_constant": 8.71, "mean_born_charges_e": {"As": 1.47, "S": -1.31, "Se": -1.03}}, "run_times": ["r²SCAN+rVV10 relaxation, perturbation theory with a field and Allen–Feldman sums in our DFT code (102 atoms): 911 s on 16 vCPUs (AMD EPYC)."]}